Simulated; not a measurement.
{"formula": "La4C5Cl2", "space_group": "C2/m", "property": "electric field gradients and quadrupole couplings", "method": {"name": "r²SCAN", "program": "dft", "known_error": "In our tests on 74 crystals, 83 quadrupole couplings of various elements lay typically 10% from the measured ones, and within 25% four times in five, though small ones can be far off."}, "notes": ["The gradients are for atoms at rest. Vzz is the tensor's principal value of largest size. A coupling is the size of eQVzz/h, for the isotope's tabulated quadrupole moment Q (Stone, IAEA, INDC(NDS)-0833, 2021). A site's number counts its element's sites in the structure's order."], "caution": "Some of these results are doubtful; see the notes after them.", "structure": {"cell": {"a": 22.641, "b": 3.959, "c": 10.251, "beta": 95.46}, "sites": [["La", "4i", 0.0463, 0, 0.1482], ["La", "4i", 0.1754, 0, 0.5248], ["La", "4i", 0.2752, 0, 0.8333], ["La", "4i", 0.3824, 0, 0.1459], ["C", "4i", 0.1446, 0, 0.0457], ["C", "4i", 0.1899, 0, 0.976], ["C", "4i", 0.2514, 0, 0.3691], ["C", "4i", 0.2964, 0, 0.2958], ["C", "4i", 0.476, 0, 0.0335], ["Cl", "4i", 0.0574, 0, 0.6656], ["Cl", "4i", 0.3957, 0, 0.6531]], "relaxed_in": "r²SCAN", "starting_structure": "a calculated one from the Materials Project"}, "values": {"sites": {"La1": {"Vzz_1e21_V_per_m2": -8.23, "asymmetry": 0.54, "isotope": "139La", "quadrupole_coupling_size_MHz": 41.0, "highest_NQR_line_MHz": 8.52}, "La2": {"Vzz_1e21_V_per_m2": -10.1, "asymmetry": 0.27, "isotope": "139La", "quadrupole_coupling_size_MHz": 50.5, "highest_NQR_line_MHz": 10.8}, "La3": {"Vzz_1e21_V_per_m2": -2.92, "asymmetry": 0.94, "isotope": "139La", "quadrupole_coupling_size_MHz": 14.5, "highest_NQR_line_MHz": 2.82}, "La4": {"Vzz_1e21_V_per_m2": -28.5, "asymmetry": 0.04, "isotope": "139La", "quadrupole_coupling_size_MHz": 142, "highest_NQR_line_MHz": 30.4}, "C1": {"Vzz_1e21_V_per_m2": -5.44, "asymmetry": 0.02}, "C2": {"Vzz_1e21_V_per_m2": -5.48, "asymmetry": 0.04}, "C3": {"Vzz_1e21_V_per_m2": -5.15, "asymmetry": 0.09}, "C4": {"Vzz_1e21_V_per_m2": -4.78, "asymmetry": 0.09}, "C5": {"Vzz_1e21_V_per_m2": -4.5, "asymmetry": 0.13}, "Cl1": {"Vzz_1e21_V_per_m2": 2.17, "asymmetry": 0.4, "Vzz_axis": "towards a neighbouring La", "isotope": "35Cl", "quadrupole_coupling_size_MHz": 4.29, "highest_NQR_line_MHz": 2.2}, "Cl2": {"Vzz_1e21_V_per_m2": -3.74, "asymmetry": 0.35, "Vzz_axis": "at 86° to its shortest bond (to La)", "isotope": "35Cl", "quadrupole_coupling_size_MHz": 7.38, "highest_NQR_line_MHz": 3.76}}}, "ground_state": {"method": "r²SCAN", "program": "dft", "energy_above_hull_meV_per_atom": 13, "magnetic_order": "none"}, "notes_on_the_results": {"notes": ["By Löwdin's projections, Cl1's p orbital along the axis of Vzz holds 1.80 electrons, and the two across it 1.83 each on average; Cl2's p orbital along the axis of Vzz holds 1.87 electrons, and the two across it 1.78 each on average. These counts move charge from anions to cations, so they compare only between sites with like neighbours, and to about 0.03 electron. In our tests an imbalance of under 0.2 electron followed the gradient poorly.", "At La1, La2, La3, La4, C1, C2, C3, C4 and C5, a coarser mesh of k-points may change the gradient by up to a quarter, or by 0.04 × 10²¹ V/m² where it is small.", "Where the asymmetry is near 1, Vzz's sign and axis say little."]}, "run_times": {"this_property": ["r²SCAN single point with electric field gradients, 2 runs (22 atoms): 20 s (240 k-points) and 38 s (480 k-points) on 16 vCPUs (AMD EPYC).", "r²SCAN single point (22 atoms, 240 k-points): 33 s on 16 vCPUs (AMD EPYC).", "Together these used 24 vCPU-minutes."]}}